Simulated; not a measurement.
{"formula": "SmCrO3", "space_group": "Pnma", "property": "dielectric response", "method": {"name": "r²SCAN+U (U = 1 eV on Cr) finite displacements for the vibrations and the Born charges, by forces and Berry phases, and HSE06 perturbation theory for the electronic permittivity, at 0 K, in its magnetic order", "program": "our DFT code", "known_error": "In our tests of this method on magnetic insulators in which HSE06 gave a value, most of them with a U, the electronic permittivity was typically 5% from the measured one (12 crystals, whose mean errors reached 10%), and the static one typically 7% (15, many measured at room temperature, whose mean errors reached 21%), but no tested crystal had 4f in the core."}, "notes": ["The indices and the reflectance, at normal incidence, hold well below the gap and above the vibrations, and the polarisability is by Clausius and Mossotti's relation. A single permittivity is a mean over directions, and the single index and the reflectance follow from the mean electronic permittivity. The principal indices are listed lowest first, and the birefringence is their spread.", "Tensors have x along a and y in the plane of a and b, and a Born tensor is that of the atom at its site's listed position, with a row for each direction of the field. An element's sites are numbered in the structure's order.", "The listed frequencies are harmonic, at Γ and transverse, with each degenerate set given once. Stability away from Γ wasn't calculated.", "The remaining notes are on the crystal's structure and ground state.", "Sm is calculated as trivalent, with its 4f electrons held in the core, so their moment and levels are left out. Its PAW file is pslibrary's, regenerated with an added f projector that was set by agreement with VASP.", "Sm's empty 4f level may really lie below the conduction band, and narrow the gap.", "In our tests on oxides, the gap in r²SCAN with a U missed measured ones by 0.5 eV on average, and was about as often too wide as too narrow.", "r²SCAN+U can choose the wrong magnetic order, or give one to a crystal that really has none."], "caution": "Some of these results are doubtful; see the notes after them.", "values": {"static_permittivity": 16.3, "electronic_permittivity": 4.74, "ionic_permittivity": 11.5, "refractive_index": 2.18, "principal_refractive_indices": [2.163, 2.181, 2.186], "birefringence": 0.024, "reflectance_below_the_gap": 0.137, "electronic_polarisability_Å3_per_formula_unit": 7.5, "static_permittivity_tensor": [[15.6, 0, 0], [0, 16.0, 0], [0, 0, 17.2]], "electronic_permittivity_tensor": [[4.78, 0, 0], [0, 4.68, 0], [0, 0, 4.76]], "born_charges_e": [{"site": "Sm", "mean": 4.04, "tensor": [[4.07, 0, 0.14], [0, 3.86, 0], [0.27, 0, 4.21]]}, {"site": "Cr", "mean": 3.42, "tensor": [[3.48, -0.1, -0.02], [-0.1, 3.44, -0.1], [0.2, 0.22, 3.36]]}, {"site": "O1", "mean": -2.5, "tensor": [[-1.92, 0, -0.3], [0, -3.31, 0], [-0.29, 0, -2.26]]}, {"site": "O2", "mean": -2.49, "tensor": [[-2.82, 0.13, 0.63], [0.13, -1.99, -0.06], [0.62, -0.12, -2.65]]}], "infrared_active_frequencies_cm-1": [128, 136, 184, 185, 203, 205, 283, 317, 321, 334, 358, 365, 368, 374, 393, 412, 434, 450, 469, 488, 529, 539, 553, 560, 561], "permittivity_that_each_adds": [0.15, 0.03, 1.97, 2.1, 1.29, 0.0, 0.06, 0.06, 0.04, 0.34, 0.52, 0.0, 0.02, 0.15, 1.36, 0.15, 0.74, 1.01, 0.18, 0.0, 0.0, 0.5, 0.04, 0.52, 0.29], "other_optical_frequencies_cm-1": [96, 108, 111, 142, 144, 162, 166, 193, 231, 249, 259, 277, 311, 321, 327, 371, 373, 378, 389, 418, 463, 466, 470, 522, 540, 553, 563, 567, 573, 678, 692, 714], "highest_polar_longitudinal_frequency_cm-1": 716}, "measured": ["Measured: static permittivity 23.7 (polycrystal, impedance spectroscopy)."], "structure": {"cell": {"a": 5.534, "b": 7.648, "c": 5.35}, "sites": [["Sm", "4c", 0.0565, 0.25, 0.4862], ["Cr", "4a", 0, 0, 0], ["O", "4c", 0.475, 0.25, 0.5904], ["O", "8d", 0.205, 0.5475, 0.7027]], "relaxed_in": "r²SCAN+U (U = 1 eV on Cr)", "starting_structure": "a calculated one from the Materials Project"}, "ground_state": {"method": "r²SCAN+U", "program": "our DFT code", "energy_above_hull_meV_per_atom": 0, "magnetic_order_without_4f_moments": "antiferromagnetic"}, "notes_on_the_results": {"notes": ["Perturbation theory here doesn't take r²SCAN with spin, so the electronic permittivity is HSE06's, on the same structure. The field's k-mesh was a little too coarse. So HSE06's response is corrected by half of the change that PBEsol+U shows from that mesh to a converged one, since HSE06's electronic permittivity changed by about that share in our tests. Uncorrected, the mean electronic permittivity is 4.71.", "Of the 11.5 that the ions add to the mean permittivity, 2.10 comes from the vibration at 185 cm⁻¹ (kinetic energy 37% Sm, 32% Cr and 31% O), 1.97 from that at 184 cm⁻¹ (36% Sm, 35% O and 28% Cr) and 1.36 from that at 393 cm⁻¹ (58% O and 42% Cr). The lowest vibration that adds 0.1 or more is at 128 cm⁻¹ (86% Sm), and adds 0.15. The polar vibrations' mean frequency, weighted by what each adds and taken over inverse squares, is 243 cm⁻¹.", "The lowest optical vibration's kinetic energy is 90% Sm, and the highest one's 100% O.", "The structure's symmetry forbids piezoelectricity.", "For comparison, the crystal was relaxed again and calculated wholly in PBEsol, with a U of 2.8 eV on Cr. Its volume there is 1.3% smaller. Its gap on the k-mesh is then 2.62 eV. That gives a mean electronic permittivity of 5.64 and a static one of 17.1, with the lowest vibration at 94 cm⁻¹. That relaxation, and any run in PBEsol with phonons or Berry phases, count in this record's times, but not in its values.", "The remaining notes are on the crystal's structure and ground state.", "Learned potentials relaxed some other structures of this formula and put them higher, and DFT didn't calculate them, so one may still be lower."]}, "run_times": {"this_property": ["Our DFT code, r²SCAN+U finite-difference Γ-point phonons with their ground state (20 atoms, 36 k-points, spin-polarised): 7.7 min on 16 vCPUs (AMD EPYC).", "Our DFT code, r²SCAN+U single point with Berry-phase polarisation, 18 runs (20 atoms, 60 k-points, spin-polarised): 11 to 24 s each on 16 vCPUs (AMD EPYC), summing to 5.2 min.", "Our DFT code, HSE06 single point (20 atoms, 18 k-points, spin-polarised): 1.8 min on 16 vCPUs (AMD EPYC).", "Our DFT code, HSE06 DFPT permittivity and Born charges with their ground state (20 atoms, 18 k-points, spin-polarised): 17 min on 16 vCPUs (AMD EPYC).", "Our DFT code, PBEsol+U single point (20 atoms, 36 k-points, spin-polarised): 21 s on 4 vCPUs (AMD EPYC).", "Our DFT code, PBEsol+U single point, 2 runs (20 atoms, 200 k-points, spin-polarised): 24 to 28 s each on 16 vCPUs (AMD EPYC).", "Our DFT code, PBEsol+U single point with band energies, 4 runs (20 atoms, 200 k-points, spin-polarised): from 29 s (bands at 51 k-points) to 41 s (bands at 101 k-points) on 16 vCPUs, summing to 2.3 min.", "Our DFT code, PBEsol+U DFPT permittivity and Born charges with their ground state, 2 runs (20 atoms, spin-polarised): 54 s (18 k-points) and 4.6 min (72 k-points, 288-point k-mesh for the field's response in a reduced basis) on 16 vCPUs (AMD EPYC).", "Our DFT code, PBEsol+U relaxation (20 atoms, 36 k-points, spin-polarised, 6 steps): 29 s on 16 vCPUs (AMD EPYC).", "Our DFT code, PBEsol+U DFPT Γ-point phonons, permittivity and Born charges with their ground state (20 atoms, 72 k-points, 288-point k-mesh for the field's response in a reduced basis, spin-polarised): 11 min on 16 vCPUs (AMD EPYC).", "Together these used 14 vCPU-hours."]}}